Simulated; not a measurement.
{"formula": "Ba3Bi2", "space_group": "P-3m1", "property": "effective masses", "method": {"name": "r²SCAN+rVV10 without spin–orbit coupling or phonons, as the bare bands' conductivity masses, averaged over each edge's carriers at 300 K", "program": "The DFT code and BoltzTraP2 26.3.1", "known_error": "Without spin–orbit coupling, masses in compounds of Tl, Pb, Bi, Po or At can be far off, and in our tests on two lead chalcogenides were about four times the measured ones or more."}, "notes": ["A carrier's mass is the harmonic mean over directions.", "The distance to the next band is the least at one k-point, among the states within 0.1 eV of the edge.", "Spin–orbit coupling on its heavy atoms can change the masses markedly.", "The remaining notes are on the crystal's structure and ground state.", "The ground state's two gaps alone don't show whether spin–orbit coupling has inverted the bands.", "Without spin–orbit coupling, the gap in r²SCAN+rVV10 of a compound of Pb, Bi or Po can be far wider than the real one, as it is in PbTe and Bi₂Te₃.", "With spin–orbit coupling a gap in r²SCAN+rVV10 is usually too narrow, unless the bands are inverted, so it needn't be nearer the real one than the gap without."], "caution": "Some of these results are doubtful; see the notes after them.", "structure": {"cell": {"a": 5.972, "c": 7.439}, "sites": [["Ba", "1a", 0, 0, 0], ["Ba", "2d", "1/3", "2/3", 0.304], ["Bi", "2d", "1/3", "2/3", 0.7883]], "relaxed_in": "r²SCAN+rVV10", "starting_structure": "a calculated one from the Alexandria database"}, "values": {"electron_mass_mₑ": 0.4, "electron_masses_by_direction_mₑ": {"in the ab plane": 0.43, "along c": 0.35}, "electron_density_of_states_mass_mₑ": 0.61, "effective_density_of_conduction_states_at_300_K_per_cm3": 1.2e+19, "conduction_bottom_at": "K", "distance_to_the_next_conduction_band_eV": 1.19, "hole_mass_mₑ": 0.3, "hole_masses_by_direction_mₑ": {"in the ab plane": 0.96, "along c": 0.13}, "hole_density_of_states_mass_mₑ": 0.41, "effective_density_of_valence_states_at_300_K_per_cm3": 6.7e+18, "valence_top_at": "Γ", "distance_to_the_next_valence_band_eV": 0.93}, "ground_state": {"method": "r²SCAN+rVV10", "program": "dft", "energy_above_hull_meV_per_atom": 21, "magnetic_order": "none"}, "notes_on_the_results": {"notes": ["Spin–orbit coupling may invert these bands, which would make these masses false.", "The remaining notes are on the crystal's structure and ground state.", "The crystal's relaxation began in space group C2/m with 15 atoms in the primitive cell, and ended within 0.03 Å of the higher symmetry of space group P-3m1.", "The crystal lies 21 meV per atom above another structure of this formula, one built by analogy with a form of Ba₃P₂, in space group I-42d."]}, "run_times": {"this_property": ["r²SCAN+rVV10 single point with band energies (5 atoms, 135 k-points, bands at 38 k-points): 7 s on 4 vCPUs (Intel Xeon).", "r²SCAN+rVV10 single point with band energies, 5 runs (5 atoms, 135 k-points): from 5 s (bands at 208 k-points) to 9 s (bands at 320 k-points) on 16 vCPUs (AMD EPYC), summing to 34 s.", "BoltzTraP2, band interpolation and Boltzmann transport (5 atoms, 2 bands, 505 irreducible k-points): 12 s on 4 vCPUs (AMD EPYC).", "Together these used 10 vCPU-minutes."]}}